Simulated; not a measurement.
{"formula": "Ba2AlSb2", "space_group": "Ibam", "property": "orbital make-up of the electronic states", "method": {"name": "r²SCAN+rVV10, with Löwdin's projections of the states", "program": "our DFT code", "known_error": "In our tests on 61 crystals, our DFT code and VASP agreed within 0.05 eV on a centre and 1 point on a share nine times in ten, but another choice of orbitals often changes a share by 10 to 60% of itself, and typically moves a centre by 0.1 eV, or by 0.3 for an early metal's d and 0.7 for a metal's p."}, "notes": ["Our DFT code projects the states on free atoms' orbitals, made orthogonal by Löwdin's method, and our own script averages over energy, so counts and shares are approximate.", "A shell's centre is the mean energy of the middle 80% of its filled states, over all its element's atoms, and its marks are the means around their 10% and 90% points. Its count includes its share of the bonds, so a formally empty shell has one too.", "Energies are from the Fermi level, and states are counted down to −17 eV. A shell may have gaps between its marks, so its centre is a mean and needn't be a level. Weight in a distant band can pull a mark far out, and the centre too.", "Densities of states are of both spins, and are converged to about 5%, except beside narrow peaks and in dips. Those at the Fermi level are averaged over about 0.1 eV, so beside a steep edge they take in its tail.", "The rest of the states lies in shells that aren't named, such as most elements' outer s, or in no orbital, as between the atoms. Most metals' empty p shells aren't projected on, so their neighbours' counts and shares take in part of that weight.", "The empty d shell of Ba is projected on for the shares, and not for the counts.", "The d shell of Ba is wide enough to take in part of the neighbours' states, so its weight at the Fermi level can be too high.", "These states are calculated without spin–orbit coupling, which would split Ba 5p and Sb 5p."], "values": {"filled_shells": {"Ba 5p": {"electrons_per_atom": 6.0, "centre_eV": -14.57, "lower_mark_eV": -14.7, "upper_mark_eV": -14.3}, "Al 3p": {"electrons_per_atom": 2.0, "centre_eV": null, "lower_mark_eV": null, "upper_mark_eV": -2.5}, "Sb 5s": {"electrons_per_atom": 1.6, "centre_eV": -9.67, "lower_mark_eV": -10.6, "upper_mark_eV": -6.6}, "Sb 5p": {"electrons_per_atom": 4.4, "centre_eV": -2.8, "lower_mark_eV": -5.1, "upper_mark_eV": -1.7}}, "states_at_the_fermi_level_per_eV_per_atom": 0.56, "mean_states_per_eV_per_atom_in_ranges_from_the_fermi_level": {"−1.5 to 0 eV": 0.15, "−0.3 to 0 eV": 0.51, "0 to 0.3 eV": 0.52, "0 to 1.5 eV": 0.71}, "shares_at_the_fermi_level_percent": {"Ba 5d": 57, "Sb 5p": 16, "Al 3p": 5, "Sb 5s": 1, "the rest": 22}, "states_at_the_fermi_level_per_eV_per_atom_of_its_element": {"Ba 5d": 0.8, "Al 3p": 0.14, "Sb 5s": 0.015, "Sb 5p": 0.22}}, "structure": {"cell": {"a": 7.219, "b": 14.234, "c": 7.035}, "sites": [["Ba", "8j", 0.1942, 0.36, 0], ["Al", "4a", 0, 0, 0.25], ["Sb", "8j", 0.2046, 0.1123, 0]], "relaxed_in": "r²SCAN+rVV10", "starting_structure": "a calculated one from the Alexandria database"}, "ground_state": {"method": "r²SCAN+rVV10", "program": "our DFT code", "energy_above_hull_meV_per_atom": 111, "magnetic_order": "none"}, "notes_on_the_results": {"notes": ["Part of Al 3p lies far down, among the s bands, which pull its lower mark down to −11.0 eV, and can pull its centre too, which comes out at −5.07 eV, so neither is given as a value.", "Within 1.5 eV of the Fermi level the density of states, per eV and atom and averaged over about 0.1 eV, is highest (1.01) at the upper end of that range. Unaveraged, it is under 0.002, as in a gap or a very light band, from about −1.27 to −0.57 eV."]}, "run_times": {"this_property": ["Our DFT code, r²SCAN+rVV10 single point with density of states, 2 runs (10 atoms, 6×6×6 k-mesh, 11×11×11 k-mesh for the density of states): 39 to 68 s each on 16 vCPUs.", "Of these, the runs added for the analysis of the shells (methods run: r²SCAN+rVV10) used 18 vCPU-minutes.", "Of these, the runs added for the analysis of the Fermi level (methods run: r²SCAN+rVV10) used 10 vCPU-minutes.", "A calculation may also rest on runs that weren't added for it."]}}